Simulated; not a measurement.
{"material": "amorphous SiO₂/largely crystalline HfO₂ with an oxide layer of Ho", "family": "dipole layers between amorphous silica and largely crystalline hafnia", "design": {"dopant": "Ho", "codopant": null, "share": 50}, "added_cations_1e14_per_cm2": {"Ho": 7.26}, "method": "Learned potentials made this structure. NEP89 quenched the two films, and PET-MAD relaxed them, and then, with every mass set to 25 u, melted the middle of the stack at 5000 K, held it at 3200 K for 4.5 ps, cooled it to 1400 K in 9 ps and then to 100 K, and relaxed it. r²SCAN in our DFT code at 500 eV (PAW, Γ point, dipole correction) then relaxed it for up to 12 steps, towards 0.12 eV/Å. Atoms tagged 0 stayed where the potentials put them, and those tagged 2 moved as one body. The undoped stacks' and crystalline oxides' values were calculated beforehand in our DFT code, with the same PAW files. A threshold shift is the vacuum step of a blank, which is the same stack with a layer of HfO₂, less this stack's. The learned potential is poor for open 4f shells, so it melted Y in place of Ho, and only the DFT relaxation tells the two apart. There Ho is trivalent, with its 4f electrons held in the core, so their levels are left out of the gap.", "check_against_measurements": "This method missed its check: for six elements, differences between mean shifts were 0.32 V off, where 0.25 was allowed and predicting no change gives 0.44. That supports a large change's direction, and not its size. The other quantities are unchecked. No measured shift was compared for Ho.", "limits": "There is no silicon channel, gate metal or fixed charge, and the layer was put at the interface by hand. The potentials have no explicit long-range electrostatics. PET-MAD's energies favour large dipoles more than r²SCAN's do, so it probably exaggerates differences between layers. The slab's free faces can set its gap. The melt's height is fixed by an assumed volume for each oxide, which the added thickness mostly repeats.", "note": "This is one small glass. Its step scatters from glass to glass by 0.6 to 1.2 V, depending on the layer, so only the mean of many is a prediction. A state's shares are as our DFT code divides it among the atoms, and another division would give other shares.", "caution": "Some of these results are doubtful; see the notes after them.", "zero_of_the_shifts": "The blank only adds HfO₂ to HfO₂, which should shift nothing, yet its vacuum step lies 0.26 ± 0.05 V from that of the stack with no layer, for an unknown cause. So the zero of these shifts is unsure by about that much, and those from the blank were mostly more negative than the measured ones.", "threshold_shift_of_all_cells_V": {"mean": -0.288, "standard_error": 0.065, "cells": 128, "mean_from_the_stack_with_no_layer": -0.023}, "r2SCAN": {"vacuum_step_hafnia_less_silica_eV": -0.353, "slab_gap_eV": 3.895, "highest_filled_state_shares": {"O": 0.96, "Si": 0.0, "Hf": 0.04, "Ho": 0.0}, "lowest_empty_state_shares": {"O": 0.53, "Si": 0.03, "Hf": 0.25, "Ho": 0.19}, "threshold_shift_V": -1.013, "largest_force_left_eV_per_angstrom": 0.081, "dopants": {"Ho": {"effective_coordination_number": 5.07, "oxygen_bond_angstrom": 2.249, "share_of_its_oxygens_on_Si": 0.44, "share_of_its_oxygens_on_Hf": 0.74}}, "Si_O_Si_bridges": 40, "oxygens_on_one_Si": 16, "O_O_bonds": 0}, "structure_from_the_learned_potentials": {"cell_angstrom": [10.5, 10.5, 29.0], "elements": "O O O O O Si Si O Si Si Si Si O O O O O O Si O O O Si O Si Si O Si Si O O O O O O Si O O O O Si O O O O Si Si Si O O O Si Si Si O O O O O O O Si O O O Si O O Si Si O O Hf O O O Hf Hf O O O O Hf O O Hf O O Hf O Hf O O O Hf O O O O O Hf Hf O O O O O O O Hf O O O O O O O Hf Hf Hf Hf O O O O O Hf O O Hf Hf O O Hf Hf O O Hf Hf O Hf Hf O O O O Ho Ho O O O O O O Ho Ho O Ho Ho O Ho Ho O O", "tags": "00011101110100101100001110110011101000110001010010101100001001111000111112211211212111211122221112222112222221121112112221112222221211211211122111111111111111111111", "positions_angstrom": [[0.65, 7.372, 8.548], [7.923, 1.244, 8.777], [8.606, 9.774, 5.764], [0.216, 9.786, 13.595], [5.76, 2.763, 11.842], [7.628, 6.983, 9.913], [7.054, 9.508, 6.206], [4.606, 5.59, 10.817], [7.865, 2.884, 9.109], [1.224, 8.476, 13.469], [3.577, 5.791, 7.138], [3.574, 9.923, 12.155], [9.646, 9.429, 8.071], [1.666, 3.479, 5.212], [9.091, 7.633, 10.064], [0.365, 2.667, 7.31], [2.724, 9.028, 13.181], [3.769, 0.934, 12.691], [6.63, 6.561, 6.942], [2.725, 1.775, 6.833], [2.504, 6.864, 6.539], [7.392, 6.573, 8.386], [2.993, 4.978, 14.405], [10.452, 2.599, 13.341], [6.521, 8.539, 12.057], [6.426, 0.661, 8.514], [5.516, 0.963, 9.875], [8.692, 4.546, 11.489], [10.016, 9.482, 6.503], [9.395, 3.806, 5.439], [8.77, 3.25, 10.443], [7.629, 5.605, 10.819], [2.904, 9.924, 10.677], [0.58, 0.2, 6.32], [6.463, 7.198, 12.912], [1.262, 1.297, 7.323], [8.175, 3.65, 7.752], [7.003, 2.709, 5.512], [6.35, 3.369, 9.42], [3.775, 3.25, 10.032], [0.353, 3.848, 6.163], [1.536, 0.612, 8.751], [5.041, 6.431, 7.23], [5.108, 9.402, 12.202], [3.737, 4.37, 6.393], [4.013, 9.235, 18.414], [5.783, 1.675, 5.822], [3.136, 2.977, 5.828], [6.6, 8.081, 10.476], [4.432, 2.27, 5.095], [1.22, 7.699, 14.862], [7.929, 3.869, 6.165], [3.384, 4.9, 10.053], [1.489, 0.123, 10.283], [6.676, 9.743, 7.779], [6.801, 7.912, 6.037], [5.627, 1.62, 7.456], [6.175, 0.134, 5.38], [7.983, 1.601, 13.977], [0.434, 5.36, 6.78], [0.163, 8.031, 6.086], [10.19, 8.467, 9.257], [0.317, 9.474, 10.371], [0.939, 7.401, 12.242], [3.918, 6.209, 14.877], [0.928, 6.899, 6.993], [2.892, 5.455, 8.57], [7.207, 5.324, 6.055], [5.253, 2.576, 10.319], [1.086, 5.798, 12.049], [2.01, 5.135, 10.904], [6.106, 8.248, 15.836], [6.981, 4.292, 17.85], [1.416, 0.117, 21.892], [10.16, 8.222, 23.902], [6.612, 6.562, 20.277], [0.354, 0.338, 15.754], [3.163, 1.534, 22.376], [2.728, 9.356, 19.384], [9.976, 1.678, 20.196], [6.664, 0.164, 23.847], [2.009, 1.099, 14.827], [10.161, 6.782, 22.379], [8.18, 0.441, 17.657], [8.044, 4.26, 12.949], [8.392, 6.884, 19.477], [4.911, 7.897, 22.089], [3.74, 2.481, 17.601], [2.58, 4.034, 17.542], [6.814, 1.313, 20.198], [4.912, 9.37, 23.477], [8.423, 5.369, 21.893], [3.162, 0.165, 23.849], [8.409, 7.895, 22.091], [4.684, 7.186, 16.503], [3.916, 3.98, 13.516], [1.496, 0.479, 17.311], [6.658, 8.223, 23.905], [4.912, 2.648, 22.086], [6.664, 5.413, 23.848], [4.912, 4.12, 23.476], [1.297, 7.907, 19.629], [3.285, 1.691, 20.244], [10.165, 5.414, 23.853], [3.162, 5.415, 23.85], [3.163, 8.225, 23.903], [8.423, 0.117, 21.893], [1.414, 5.367, 21.893], [10.164, 0.163, 23.85], [9.264, 3.636, 14.594], [1.678, 5.186, 13.428], [8.412, 2.646, 22.09], [3.01, 6.748, 20.279], [10.483, 9.476, 19.633], [8.736, 6.985, 17.515], [1.412, 7.895, 22.092], [9.654, 1.92, 15.891], [10.43, 7.084, 16.27], [3.161, 6.785, 22.378], [6.66, 6.784, 22.379], [1.412, 9.37, 23.478], [3.562, 8.963, 16.835], [4.924, 7.927, 18.632], [3.584, 5.664, 17.872], [4.917, 0.121, 21.892], [10.164, 2.973, 23.9], [8.413, 9.369, 23.478], [6.66, 2.974, 23.902], [1.415, 2.646, 22.089], [1.415, 4.119, 23.478], [8.511, 0.183, 19.708], [3.164, 2.973, 23.902], [7.834, 8.831, 19.286], [4.775, 6.013, 19.578], [6.661, 1.536, 22.377], [10.236, 6.59, 20.261], [8.514, 4.732, 19.025], [8.416, 4.119, 23.477], [5.061, 1.985, 19.323], [4.79, 0.146, 18.314], [7.47, 1.646, 16.129], [10.164, 1.532, 22.376], [4.913, 5.37, 21.891], [6.405, 2.375, 17.694], [2.274, 4.146, 15.603], [7.553, 9.806, 12.354], [3.678, 0.718, 16.248], [6.051, 0.944, 13.116], [9.956, 5.316, 15.381], [1.086, 7.095, 17.856], [5.729, 0.936, 15.313], [6.049, 5.962, 17.513], [7.648, 3.684, 15.947], [1.048, 1.208, 11.386], [5.745, 5.157, 12.559], [7.722, 8.854, 17.031], [1.145, 3.572, 18.775], [9.509, 0.715, 12.494], [10.243, 4.092, 20.204], [10.128, 5.199, 11.714], [2.134, 2.398, 13.062], [1.434, 0.8, 19.47], [9.737, 9.073, 16.087], [5.429, 4.053, 19.332]]}, "structure_after_r2SCAN": {"cell_angstrom": [10.5, 10.5, 29.0], "elements": "O O O O O Si Si O Si Si Si Si O O O O O O Si O O O Si O Si Si O Si Si O O O O O O Si O O O O Si O O O O Si Si Si O O O Si Si Si O O O O O O O Si O O O Si O O Si Si O O Hf O O O Hf Hf O O O O Hf O O Hf O O Hf O Hf O O O Hf O O O O O Hf Hf O O O O O O O Hf O O O O O O O Hf Hf Hf Hf O O O O O Hf O O Hf Hf O O Hf Hf O O Hf Hf O Hf Hf O O O O Ho Ho O O O O O O Ho Ho O Ho Ho O Ho Ho O O", "tags": "00011101110100101100001110110011101000110001010010101100001001111000111112211211212111211122221112222112222221121112112221112222221211211211122111111111111111111111", "positions_angstrom": [[0.65, 7.372, 8.548], [7.923, 1.244, 8.777], [8.606, 9.774, 5.764], [0.036, 9.555, 13.457], [5.684, 2.695, 11.791], [7.585, 6.922, 9.925], [7.054, 9.508, 6.206], [4.492, 5.49, 10.859], [7.831, 2.876, 9.096], [1.072, 8.27, 13.35], [3.577, 5.791, 7.138], [3.441, 9.751, 12.134], [9.646, 9.429, 8.071], [1.666, 3.479, 5.212], [9.044, 7.593, 10.061], [0.365, 2.667, 7.31], [2.585, 8.85, 13.153], [3.626, 0.758, 12.679], [6.63, 6.561, 6.942], [2.725, 1.775, 6.833], [2.504, 6.864, 6.539], [7.392, 6.573, 8.386], [2.859, 4.673, 14.212], [10.262, 2.342, 13.301], [6.399, 8.392, 12.038], [6.426, 0.661, 8.514], [5.499, 0.922, 9.862], [8.57, 4.46, 11.49], [10.016, 9.482, 6.503], [9.395, 3.806, 5.439], [8.7, 3.18, 10.446], [7.555, 5.532, 10.788], [2.8, 9.791, 10.644], [0.58, 0.2, 6.32], [6.362, 7.046, 12.878], [1.262, 1.297, 7.323], [8.175, 3.65, 7.752], [7.003, 2.709, 5.512], [6.306, 3.341, 9.377], [3.732, 3.182, 9.918], [0.353, 3.848, 6.163], [1.536, 0.612, 8.751], [5.041, 6.431, 7.23], [4.976, 9.238, 12.155], [3.737, 4.37, 6.393], [3.598, 8.772, 18.276], [5.783, 1.675, 5.822], [3.136, 2.977, 5.828], [6.511, 7.982, 10.45], [4.432, 2.27, 5.095], [1.002, 7.447, 14.714], [7.929, 3.869, 6.165], [3.31, 4.809, 10.03], [1.426, 0.072, 10.264], [6.676, 9.743, 7.779], [6.801, 7.912, 6.037], [5.627, 1.62, 7.456], [6.175, 0.134, 5.38], [7.799, 1.416, 13.839], [0.434, 5.36, 6.78], [0.163, 8.031, 6.086], [10.142, 8.428, 9.252], [0.22, 9.461, 10.359], [0.869, 7.264, 12.061], [3.853, 5.83, 14.705], [0.928, 6.899, 6.993], [2.892, 5.455, 8.57], [7.207, 5.324, 6.055], [5.202, 2.543, 10.266], [0.985, 5.651, 11.937], [1.88, 4.98, 10.786], [5.793, 7.886, 15.736], [6.584, 3.817, 17.731], [0.978, -0.414, 21.685], [9.723, 7.691, 23.695], [6.209, 6.064, 20.081], [0.104, -0.036, 15.638], [2.726, 1.002, 22.168], [2.316, 8.886, 19.246], [9.572, 1.208, 19.989], [6.227, -0.368, 23.639], [1.789, 0.751, 14.778], [9.724, 6.251, 22.171], [7.88, 0.0, 17.485], [7.88, 4.138, 12.917], [7.975, 6.391, 19.229], [4.474, 7.365, 21.881], [3.41, 1.996, 17.395], [2.238, 3.526, 17.276], [6.4, 0.809, 20.003], [4.475, 8.838, 23.27], [7.986, 4.837, 21.685], [2.725, -0.367, 23.641], [7.972, 7.363, 21.883], [4.427, 6.789, 16.415], [3.741, 3.704, 13.272], [1.219, 0.002, 17.191], [6.221, 7.691, 23.698], [4.474, 2.116, 21.878], [6.226, 4.881, 23.64], [4.475, 3.588, 23.268], [0.894, 7.427, 19.474], [2.859, 1.202, 20.04], [9.728, 4.882, 23.645], [2.725, 4.883, 23.643], [2.726, 7.693, 23.695], [7.986, -0.415, 21.685], [0.977, 4.835, 21.686], [9.727, -0.369, 23.643], [9.006, 3.291, 14.534], [1.56, 5.072, 13.323], [7.975, 2.114, 21.883], [2.569, 6.221, 20.08], [10.076, 9.003, 19.434], [8.499, 6.593, 17.302], [0.974, 7.364, 21.884], [9.407, 1.544, 15.812], [10.198, 6.734, 16.095], [2.723, 6.253, 22.17], [6.222, 6.252, 22.171], [0.975, 8.838, 23.27], [3.224, 8.52, 16.676], [4.468, 7.44, 18.521], [3.286, 5.105, 17.655], [4.48, -0.411, 21.684], [9.727, 2.441, 23.692], [7.975, 8.837, 23.27], [6.223, 2.442, 23.694], [0.978, 2.114, 21.881], [0.977, 3.587, 23.27], [8.11, -0.312, 19.522], [2.727, 2.442, 23.694], [7.438, 8.347, 19.04], [4.365, 5.518, 19.431], [6.224, 1.004, 22.169], [9.81, 6.108, 20.037], [8.156, 4.245, 18.831], [7.978, 3.587, 23.269], [4.651, 1.503, 19.164], [4.408, -0.336, 18.172], [7.206, 1.259, 16.004], [9.726, 1.0, 22.168], [4.476, 4.838, 21.684], [6.054, 1.888, 17.522], [2.132, 3.692, 15.294], [7.419, 9.664, 12.316], [3.488, 0.221, 16.077], [5.902, 0.796, 12.959], [9.807, 4.932, 15.283], [0.84, 6.684, 17.666], [5.52, 0.549, 15.109], [5.803, 5.579, 17.418], [7.367, 3.309, 15.868], [0.972, 1.124, 11.382], [5.589, 5.006, 12.589], [7.495, 8.44, 16.815], [0.78, 3.146, 18.525], [9.374, 0.523, 12.39], [9.893, 3.582, 19.98], [10.006, 5.089, 11.698], [1.959, 2.14, 13.15], [1.021, 0.292, 19.306], [9.464, 8.709, 15.885], [5.035, 3.562, 19.163]]}, "notes_on_the_results": {"known_limit": "Where our DFT code holds a lanthanide's 4f shell in the core, it uses pslibrary's PAW files with an added f projector. That projector was set by agreement with VASP, so a repeat in VASP isn't wholly independent. "}, "run_times": ["melt and quench of 2 cells with the learned potential PET-MAD, 64 runs (164 atoms): 2,412 to 5,199 s each on 4 vCPUs (AMD EPYC, Intel Xeon).", "r²SCAN relaxation in our DFT code, 128 runs (164 atoms): 117 to 1,041 s each on 16 vCPUs (AMD EPYC, Intel Xeon).", "HSE06 single point in our DFT code, 4 runs (164 atoms): 493 to 879 s each on 16 vCPUs (AMD EPYC, Intel Xeon)."]}